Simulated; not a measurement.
{"formula": "Li2CoSiO4", "space_group": "Pna2_1", "property": "spontaneous polarisation and its reversal", "method": {"name": "r²SCAN+U (U = 2.3 eV on Co), with a search for a non-polar structure from which the Berry phase could be followed, at 0 K", "program": "The DFT code, with our own scripts for that search", "known_error": "The error of these figures isn't known, since our tests against measurement counted no such run."}, "notes": ["References were sought only in the cell of the crystal's magnetic order. An antipolar order that needs a larger cell wasn't tried, and could lie far lower, even below the crystal.", "The remaining notes are on the crystal's structure and ground state.", "In our tests on oxides, the gap in r²SCAN with a U missed measured ones by 0.5 eV on average, and was about as often too wide as too narrow.", "r²SCAN+U can choose the wrong magnetic order, or give one to a crystal that really has none."], "caution": "Some of these results are doubtful; see the notes after them.", "values": {"spontaneous_polarisation_μC_per_cm2": null, "switching_barrier_upper_bound_meV_per_atom": null, "polar_well_depth_upper_bound_meV_per_atom": null, "ideal_switching_field_upper_bound_MV_per_cm": null}, "structure": {"cell": {"a": 10.677, "b": 6.233, "c": 4.934}, "sites": [["Li", "4a", 0.0784, 0.243, 0], ["Li", "4a", 0.1621, 1.0006, 0.4997], ["Co", "4a", 0.1648, 0.4937, 0.4971], ["Si", "4a", 0.0861, 0.7502, 0.9927], ["O", "4a", 0.0588, 0.2469, 0.601], ["O", "4a", 0.0889, 0.7503, 0.6612], ["O", "4a", 0.1584, 0.5318, 0.0952], ["O", "4a", 0.1576, 0.9656, 0.1036]], "relaxed_in": "r²SCAN+U (U = 2.3 eV on Co)", "starting_structure": "a calculated one from the Materials Project"}, "ground_state": {"method": "r²SCAN+U", "program": "dft", "energy_above_hull_meV_per_atom": 0, "magnetic_order": "antiferromagnetic"}, "notes_on_the_results": {"notes": ["Those differ slightly, which adds to the error of any difference between the runs, and can by itself fail a check.", "No polarisation or barrier is given. The reference is a non-polar structure halfway to the reversed crystal, but a point on the way to it couldn't be calculated. Each atom is taken straight to a nearby place of its kind in the reversed copy, so routes on which a group turns far, and most on which layers slide, aren't tried.", "Relaxed with its symmetry held, the reference has space group P2_1/c, and came out 17.7 meV per atom above the crystal.", "With its own axes and origin, it has a = 5.021 Å, b = 6.254 Å, c = 10.801 Å and beta = 90.08°, with Li at 4e (0.2009, 0.0011, 0.1591), Li at 4e (0.2036, 0.2402, 0.9251), Co at 4e (0.1919, 0.501, 0.1628), Si at 4e (0.3143, 0.7476, 0.9124), O at 4e (0.206, 0.5374, 0.3425), O at 4e (0.2058, 0.7469, 0.5549), O at 4e (0.2119, 0.5313, 0.8411) and O at 4e (0.3593, 0.2488, 0.5878).", "This reference did relax, but we give no depth for the polar well where a calculation on its route failed or is in doubt.", "With a U this crystal's electrons have several states, which weren't searched again in the reference. That could therefore lie lower, so its energy, the well's depth and the field aren't given as values. Where a reference slides back into the crystal, it is relaxed again from a symmetric filling of the orbitals, which can leave it tens of meV per atom too high."]}, "run_times": {"this_property": ["r²SCAN+U relaxation, 2 runs (64 atoms, 16 k-points, spin-polarised, 17 steps): 96 s to 1.8 min each on 16 vCPUs (AMD EPYC).", "r²SCAN+U single point (64 atoms, 60 k-points, spin-polarised): 15 min on 16 vCPUs (AMD EPYC).", "r²SCAN+U single point (64 atoms, 60 k-points, spin-polarised): 45 s on 16 vCPUs (AMD EPYC).", "r²SCAN+U single point with band energies, with its SCF unconverged, 4 runs (64 atoms, 60 k-points, spin-polarised): from 14 min to 30 min (both of those: bands at 44 k-points) on 16 vCPUs (AMD EPYC), summing to 88 min.", "r²SCAN+U single point with band energies, 2 runs (64 atoms, 60 k-points, spin-polarised): 10 min (bands at 5 k-points) and 12 min (bands at 44 k-points) on 32 vCPUs (AMD EPYC).", "r²SCAN+U single point with Berry-phase polarisation, with its SCF unconverged, 2 runs (64 atoms, 36 k-points, spin-polarised): 12 to 18 min each on 16 vCPUs (AMD EPYC).", "Together these used 48 vCPU-hours."]}}